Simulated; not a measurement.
{"series": "A radical breaks one of a surface atom's bonds (the etchant: F; the surface: Ge(100)-(2×1), with one F on each dimer atom; the site: 1; the atom's end groups: F; the atom's bonds to the solid: 3; the atom that the radical attacks: the reacting one; the kind of bond: one to the solid)", "what_changes": "the bond", "about": "These values are gathered from the members' own records, and the series may have further members that aren't given here. A pair of members is compared in the methods that have both. The methods disagree on it if two put it in opposite orders, each by more than any stated margin, and it's otherwise too close to tell if one is within that margin. Signs are counted likewise. A percentage is null where the mean size is within the margin. Agreement between methods doesn't show that they're right.", "quantities": [{"quantity": "the reaction energy, in eV", "methods_and_checks": [{"for": ["to *Ge (a back bond)"], "about": "Plane-wave PAW DFT on slabs in the DFT code, with no zero-point terms. A learned potential proposed the structures, r²SCAN+rVV10 converged them, and any other method is a single point on those. For five abstractions of H from silanes and germane by H or Br atoms in the gas, whose measured activation energies are 0.03 to 0.22 eV, r²SCAN+rVV10 and HSE06-D3(BJ) gave no barrier, and CCSD(T) on r²SCAN+rVV10's paths was 67% too low, so all missed our mark. The highest step of one atom's removal didn't predict the measured activation energies of eight whole etches of Si and SiO₂, and missed our mark. Three of those, all by halogens or their atoms, had a stage for which no path to a stable product was found, and the other five were off by 0.8 eV on average (about 80%). RPBE has no dispersion term, so can put a state that dispersion binds, as it does a large adsorbed molecule, far too high. The methods' agreement is therefore also counted without it."}, {"for": ["to *GeF (a dimer bond)"], "about": "Plane-wave PAW DFT on slabs in the DFT code, with no zero-point terms. A learned potential proposed the structures, r²SCAN+rVV10 converged them, and any other method is a single point on those. For five abstractions of H from silanes and germane by H or Br atoms in the gas, whose measured activation energies are 0.03 to 0.22 eV, r²SCAN+rVV10 and HSE06-D3(BJ) gave no barrier, and CCSD(T) on r²SCAN+rVV10's paths was 67% too low, so all missed our mark. The highest step of one atom's removal didn't predict the measured activation energies of eight whole etches of Si and SiO₂, and missed our mark. Three of those, all by halogens or their atoms, had a stage for which no path to a stable product was found, and the other five were off by 0.8 eV on average (about 80%). RPBE has no dispersion term, so can put a state that dispersion binds, as it does a large adsorbed molecule, far too high. The methods' agreement is therefore also counted without it. A value “on a cluster” is a hybrid's on the slab, corrected to the named method on a cluster that is cut from it, and so isn't independent of that hybrid's."}], "members": [{"member": "to *Ge (a back bond)", "note": "Its own record lists a doubt. One of its states has partly filled levels, and so no true spin state.", "r²SCAN+rVV10": -3.1, "HSE06-D3(BJ)": -2.77, "rev-vdW-DF2": -3.42, "RPBE": -2.93}, {"member": "to *GeF (a dimer bond)", "note": "Its own record lists a doubt.", "r²SCAN+rVV10": -3.74, "HSE06-D3(BJ)": -3.45, "rev-vdW-DF2": -3.93, "RPBE": -3.29, "ωB97M-V on a cluster": -3.65}], "agreement": {"margin": 0.03, "all methods but RPBE and ωB97M-V on a cluster": {"on_each_member's_sign": {"agree": 2, "disagree": 0}, "on_each_pair's_order": {"agree": 1, "disagree": 0}}, "all methods": {"on_each_member's_sign": {"agree": 2, "disagree": 0}, "on_each_pair's_order": {"agree": 1, "disagree": 0}}, "HSE06-D3(BJ) against r²SCAN+rVV10": {"on_each_member's_sign": {"agree": 2, "disagree": 0}, "on_each_pair's_order": {"agree": 1, "disagree": 0}, "mean_difference": 0.31, "mean_absolute_difference_as_percent_of_the_mean_size": 9.1, "mean_absolute_difference_in_changes_between_members_as_percent_of_their_mean_size": 6.3}, "rev-vdW-DF2 against r²SCAN+rVV10": {"on_each_member's_sign": {"agree": 2, "disagree": 0}, "on_each_pair's_order": {"agree": 1, "disagree": 0}, "mean_difference": -0.255, "mean_absolute_difference_as_percent_of_the_mean_size": 7.5, "mean_absolute_difference_in_changes_between_members_as_percent_of_their_mean_size": 20.3}, "RPBE against r²SCAN+rVV10": {"on_each_member's_sign": {"agree": 2, "disagree": 0}, "on_each_pair's_order": {"agree": 1, "disagree": 0}, "mean_difference": 0.31, "mean_absolute_difference_as_percent_of_the_mean_size": 9.1, "mean_absolute_difference_in_changes_between_members_as_percent_of_their_mean_size": 43.8}}}]}